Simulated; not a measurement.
{"formula": "Nb3WCr8", "space_group": "P3m1", "property": "magnetic ground state among collinear orders", "method": {"name": "r²SCAN", "program": "dft", "known_error": "On metals of V to Ni other than oxides and halides in our tests, it told rightly whether a magnet has a net moment or is an antiferromagnet in 82 of 96, made strong magnets' net moments 14% too large on average, and gave moments to 13 of 22 that have no magnetic order. Its competing phases and elements may have used any of our builds. Put on one zero, their energies agreed within 0.13 meV per atom in nine of ten, but about one magnetic run in fifty ended in another state."}, "notes": ["The moments are spins alone, and a site's is that within a sphere whose radius is about 0.4 of its atom's shortest bond.", "A label such as Cr1 counts that element's sites, in the structure's order.", "The values with spin–orbit coupling rest on a further run, with no atom moved and the spins started along c. All the others leave it out.", "r²SCAN puts the magnetic metals Cr, Fe and Co too low in energy beside many of their compounds, so one that has been made can seem unstable, most of all where that element is among its competing phases.", "Plain r²SCAN's moments in the antiferromagnetic metals that we tested were about right where the measured ones are large, but 1 to 2 μB too high where those are about 2 μB or less. Plain r²SCAN also gives moments, small or large, to many metals that have no magnetic order."], "caution": "Some of these results are doubtful; see the notes after them.", "values": {"magnetic_order": "antiferromagnetic", "kind_of_order_is_decided_in_this_method": false, "net_moment_μB_per_formula_unit": 0.0, "site_moments_μB": {"Cr1": [0.93, -0.93], "Cr2": [0.42, -0.42], "Cr3": [0.21, -0.21, 0.18, -0.18], "Cr4": [0.62, -0.62, 0.54, -0.54]}, "with_spin_orbit": {"sizes_of_spin_moments_μB": {"Cr": {"from": 0.17, "to": 0.87}}}, "without_it_on_the_same_k_points": {"sizes_of_spin_moments_μB": {"Cr": {"from": 0.19, "to": 0.92}}}, "list_of_orders": [{"order": "the ground state's order (spins opposed in 2/3 of the Cr4–Cr4 pairs at 2.38 Å)", "energy_meV_per_magnetic_atom": -1.8}, {"order": "no moments", "energy_meV_per_magnetic_atom": 0}]}, "structure": {"cell": {"a": 4.863, "c": 7.98}, "sites": [["Nb", "1a", 0, 0, 0], ["Nb", "1a", 0, 0, 0.3823], ["Nb", "1b", "1/3", "2/3", 0.5055], ["W", "1b", "1/3", "2/3", 0.8858], ["Cr", "1c", "2/3", "1/3", 0.4448], ["Cr", "1c", "2/3", "1/3", 0.9412], ["Cr", "3d", 0.4965, 0.5035, 0.1908], ["Cr", "3d", 0.8367, 0.1633, 0.6957]], "relaxed_in": "r²SCAN", "starting_structure": "a calculated one from the Alexandria database"}, "ground_state": {"method": "r²SCAN", "program": "dft", "energy_above_hull_meV_per_atom": 210}, "notes_on_the_results": {"notes": ["By their coarse meshes of k-points, the list's energies can be several meV off.", "The magnetic order is undecided, since the lowest states are too close to rank with confidence. The values are for one of them. Spins are opposed in 2/3 of the Cr4–Cr4 pairs at 2.38 Å and in all of the Cr1–Cr4 pairs at 2.46 Å. DFT often gives a metal weak moments that the real one lacks, so this one's may not be real.", "This is the lowest state found from 57 collinear starts. The list's distances and energies, per magnetic atom, are from rougher runs with fewer k-points, on the structure relaxed from parallel spins. With the two compared states relaxed and with the full k-points, this state lies 2.5 meV per magnetic atom below the state without moments. The atoms that count as magnetic here are half of the Cr."]}}